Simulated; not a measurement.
{"formula": "Y4In", "space_group": "I4/m", "property": "a calculation that gave no result", "of": {"calculation": "the spins' linear response", "settings": {"transition": "Curie", "functional": "r2SCAN"}}, "method": {"name": "the spins' linear response, for the crystal as relaxed in r²SCAN", "program": "dft"}, "notes": ["The remaining notes are on the crystal's structure and ground state.", "r²SCAN can give a metal moments that are too large, or that the real one lacks, and can choose the wrong order."], "structure": {"cell": {"a": 7.859, "c": 4.88}, "sites": [["Y", "8h", 0.1999, 0.3901, 0], ["In", "2a", 0, 0, 0]], "relaxed_in": "r²SCAN", "starting_structure": "a calculated one from the Alexandria database"}, "ground_state": {"method": "r²SCAN", "program": "dft", "energy_above_hull_meV_per_atom": 95, "magnetic_order": "ferromagnetic"}, "notes_on_the_results": {"notes": ["The calculation in r²SCAN gave no ordering temperature. The response couldn't be completed, as happens where a moment dies on the finer mesh or the state is unstable, so there are no values.", "The remaining notes are on the crystal's structure and ground state.", "Another structure of this formula, one from Alexandria in space group C2/m, lies 23 meV per atom below the crystal."]}, "run_times": {"this_calculation": ["r²SCAN single point (5 atoms, 96 k-points, spin-polarised, light settings): 12 s on 4 vCPUs (Intel Xeon).", "r²SCAN single point with exchange couplings, stopped by an error (5 atoms, 10×10×10 k-mesh, spin-polarised): 2.7 min on 16 vCPUs (Intel Xeon).", "Together these used 44 vCPU-minutes."]}}